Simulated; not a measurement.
{"material": "P6₃/mmc Be(0001) on Pm-3m YPt₃(111)", "family": "joints between two conductors", "design": {"substrate": "YPt3", "film": "Be", "fit": 1}, "method": "One abrupt interface between two stoichiometric slabs in vacuum, at 0 K, with the film strained to the substrate. Indices are on the axes of each space group's standard setting. Each crystal was relaxed beforehand in r²SCAN+rVV10 in VASP. The learned potential PET-MAD ranked its faces and endings, and with D3 chose the arrangement, and but for magnetic metals and some other magnets set the film's thinning and inner displacements and each slab's far face, which DFT holds as they are. r²SCAN+rVV10 in our DFT code (PAW, 480 eV, dipole correction) relaxed up to 6 Å on each side of the interface, and the same atoms of each slab alone, for up to three pairs of endings. The values are those of the pair with the highest work of separation less the cost of its two cuts, which is the potential's less what the bare slabs gain in DFT.", "check_against_measurements": {"summary": "The works were compared with published values for 30 pairs. The 6 pairs of solid elements, whose values rest on estimated surface energies, were 0.27 J/m² off (root mean square), but the 24 of a metal on a carbide, nitride or boride, mostly measured as liquid drops and then raised by 28% (the median by which the solid metals' calculated surface energies exceed their liquids' measured surface tensions), were 1.3 J/m² too high on average, and their differences hardly beat predicting none (1.15 against 1.26 J/m²). The work functions of 41 faces, nearly all of elements, were 0.31 eV off, and 0.11 eV too low on average. Works between other compounds, and the distance, are unchecked. About a fifth of the library was added after this comparison: most of its magnets, ordered alloys and semimetals, every crystal of over 24 atoms, and those with Pr, Nd or a noble gas.", "properties": {"work of separation": {"bar": "missed, with an error in a change of 1.18 J/m², against a bar of 0.45 and 1.44 for predicting no change", "least_change_taken_as_resolved": "1.45 J/m²"}, "contact potential": {"bar": "missed, with an error in a change of 0.41 eV, against a bar of 0.30 and 0.82 for predicting no change", "least_change_taken_as_resolved": "0.45 eV"}}}, "warnings": ["Nothing tests how far the two crystals would react in time, or whether this interface could be grown. Other faces, endings or oxygen contents can give very different values."], "substrate": {"formula": "YPt3", "space_group": "Pm-3m", "lattice_lengths_A": [4.088, 4.088, 4.088], "face": "(111)", "cells_in_the_ending": 1, "outer_planes_before_relaxing": "YPt₃, YPt₃ at 2.4 Å", "on_the_relaxed_bare_face": "each element's outermost atom lies at a depth of 0.0 Å for Y and 0.2 Å for Pt", "bare_work_function_eV": 4.39}, "film": {"formula": "Be", "space_group": "P6_3/mmc", "lattice_lengths_A": [2.261, 2.261, 3.574], "face": "(0001)", "cells_in_the_ending": 1, "outer_planes_before_relaxing": "Be, Be at 1.8 Å", "note": "The lattice lengths are the unstrained crystal's, and the bare levels the strained film's.", "bare_work_function_eV": 5.43}, "fit": "19 cells of Be(0001) on 3 of YPt₃(111), with [8-1-70] along [1-21], in 86.8 Å² and 174 atoms; the film is strained by +1.6% and +1.6% in the plane and +0.0% along its normal", "values": {"work_of_separation_J_per_m2": 3.89, "shortest_distance_across_A": 2.24, "contact_potential_eV": 1.04}, "standard_errors": {}, "definitions": {"work_of_separation_J_per_m2": "The energy to part the interface into two relaxed slabs, with the film still strained.", "shortest_distance_across_A": "The shortest distance between an atom of the substrate and one of the film.", "contact_potential_eV": "The film's work function less the substrate's, on the bare faces that join."}, "search": ["the learned potential PET-MAD, with D3's dispersion, relaxed 32 placings, and has a work of separation of 3.76 J/m² for this one", "YPt₃ ends, before relaxing and in one cell of its face, in YPt₃, YPt₃ at 2.4 Å", "Be ends, before relaxing and in one cell of its face, in Be, Be at 1.8 Å"], "other_endings": [], "bonding": "shortest distance across 2.24 Å (Be–Pt, the film's atom first); contacts within 1.17 times their covalent radii and 0.7 Å of both atoms' shortest: Be–Pt 31.1 per nm² at 2.24–2.71 Å, Be–Y 8.1 per nm² at 2.61–2.79 Å", "structure": {"cell_A": [[0.0, 10.014, 0.0], [-8.672, -5.007, 0.0], [0.0, 0.0, 34.56]], "symbols": "Y Pt Pt Pt Y Pt Pt Pt Y Pt Pt Pt Y Pt Pt Pt Y Pt Pt Pt Y Pt Pt Pt Y Pt Pt Pt Y Pt Pt Pt Y Pt Pt Pt Y Pt Pt Pt Y Pt Pt Pt Y Pt Pt Pt Y Pt Pt Pt Y Pt Pt Pt Y Pt Pt Pt Be Be Be Be Be Be Be Be Be Be Be Be Be Be Be Be Be Be Be Be Be Be Be Be Be Be Be Be Be Be Be Be Be Be Be Be Be Be Be Be Be Be Be Be Be Be Be Be Be Be Be Be Be Be Be Be Be Be Be Be Be Be Be Be Be Be Be Be Be Be Be Be Be Be Be Be Be Be Be Be Be Be Be Be Be Be Be Be Be Be Be Be Be Be Be Be Be Be Be Be Be Be Be Be Be Be Be Be Be Be Be Be Be Be", "substrate_atoms": 60, "positions_from_the_learned_potential_A": [[-5.78, 3.34, 6.92], [-1.43, 0.83, 7.15], [-2.89, 3.36, 7.15], [-4.35, 0.83, 7.15], [-5.78, 0.0, 9.46], [-4.36, 2.52, 9.45], [-2.89, -0.02, 9.45], [-7.21, 2.52, 9.45], [-2.89, 1.67, 11.8], [-7.23, 4.17, 11.8], [-5.78, 1.67, 11.8], [-4.34, 4.17, 11.8], [-5.76, 3.35, 14.23], [-1.48, 0.85, 14.1], [-2.89, 3.33, 14.21], [-4.31, 0.84, 14.13], [-5.78, -0.01, 16.29], [-4.3, 2.39, 16.7], [-2.87, -0.01, 16.71], [-7.24, 2.51, 16.71], [-0.0, 3.34, 6.92], [-4.33, 5.84, 7.15], [-5.78, -1.65, 7.15], [-7.24, -4.17, 7.15], [-8.67, -5.0, 9.46], [-7.25, -2.49, 9.45], [-5.78, 4.99, 9.45], [-1.43, 2.52, 9.45], [-5.78, -3.34, 11.8], [-1.45, 4.17, 11.8], [0.0, 1.67, 11.8], [-7.23, -0.83, 11.8], [-0.02, 3.34, 14.23], [-4.34, 5.84, 14.21], [-5.79, -1.7, 14.13], [-7.2, -4.15, 14.1], [-8.67, 5.0, 16.23], [-7.23, -2.52, 16.71], [-5.86, 5.11, 16.71], [-1.5, 2.38, 16.71], [-2.89, -1.67, 6.92], [-7.22, 0.83, 7.15], [-0.0, 8.36, 7.15], [-1.46, 5.84, 7.15], [-2.89, 5.01, 9.46], [-1.46, 7.52, 9.45], [-0.0, 4.99, 9.45], [-4.32, -2.49, 9.45], [0.0, 6.68, 11.8], [-4.34, -0.83, 11.8], [-2.89, 6.68, 11.8], [-1.45, 9.18, 11.8], [-2.89, 8.32, 14.23], [-7.25, 0.85, 14.13], [-8.67, 3.3, 14.1], [-1.44, 5.84, 14.21], [-2.89, 5.0, 16.49], [-1.32, 7.52, 16.71], [-8.59, 0.08, 16.7], [-4.44, -2.49, 16.7], [-6.39, 5.25, 27.64], [-6.55, -3.44, 25.81], [-6.39, 5.25, 24.03], [-6.55, -3.45, 22.25], [-6.4, 5.23, 20.47], [-6.53, -3.55, 18.62], [-6.85, -0.81, 27.64], [-7.0, 0.51, 25.81], [-6.85, -0.81, 24.03], [-7.0, 0.51, 22.25], [-6.85, -0.79, 20.45], [-7.04, 0.61, 18.67], [-7.76, -2.92, 27.64], [-7.92, -1.6, 25.81], [-7.76, -2.92, 24.03], [-7.9, -1.61, 22.24], [-7.76, -2.9, 20.44], [-7.95, -1.39, 18.54], [-0.0, 9.99, 27.64], [-0.16, 1.3, 25.81], [-0.0, 10.0, 24.03], [-0.14, 1.29, 22.24], [-0.0, 10.0, 20.31], [-0.14, 1.47, 18.56], [-7.31, 3.14, 27.64], [-7.46, 4.46, 25.81], [-7.3, 3.14, 24.03], [-7.47, 4.46, 22.24], [-7.29, 3.13, 20.44], [-7.32, 4.37, 18.56], [-8.22, 1.03, 27.64], [-8.37, 2.35, 25.81], [-8.22, 1.04, 24.03], [-8.38, 2.37, 22.25], [-8.21, 1.06, 20.48], [-8.48, 2.4, 18.62], [-0.46, 3.93, 27.64], [-0.61, 5.25, 25.81], [-0.46, 3.93, 24.03], [-0.59, 5.26, 22.27], [-0.44, 3.95, 20.49], [-0.73, 5.33, 18.78], [-1.37, 1.82, 27.64], [-1.53, 3.15, 25.81], [-1.37, 1.83, 24.03], [-1.5, 3.13, 22.27], [-1.35, 1.84, 20.48], [-1.54, 3.29, 18.75], [-2.29, -0.28, 27.64], [-2.44, 1.04, 25.81], [-2.28, -0.28, 24.03], [-2.42, 1.04, 22.25], [-2.3, -0.28, 20.44], [-2.35, 1.11, 18.62], [-3.2, 7.62, 27.64], [-3.35, -1.07, 25.81], [-3.2, 7.62, 24.03], [-3.35, -1.05, 22.24], [-3.22, 7.64, 20.49], [-3.5, -1.2, 18.54], [-0.92, 7.89, 27.64], [-1.07, 9.21, 25.81], [-0.91, 7.89, 24.03], [-1.06, 9.22, 22.24], [-0.93, 7.91, 20.47], [-1.22, 9.14, 18.55], [-1.83, 5.78, 27.64], [-1.98, 7.1, 25.81], [-1.83, 5.78, 24.03], [-1.98, 7.13, 22.27], [-1.81, 5.82, 20.59], [-2.09, 7.02, 18.75], [-2.74, 3.67, 27.64], [-2.89, 4.99, 25.81], [-2.74, 3.67, 24.03], [-2.89, 4.99, 22.29], [-2.72, 3.64, 20.59], [-2.89, 5.0, 19.08], [-3.66, 1.56, 27.64], [-3.81, 2.88, 25.81], [-3.65, 1.56, 24.03], [-3.81, 2.87, 22.27], [-3.63, 1.55, 20.47], [-3.69, 2.96, 18.78], [-4.57, -0.55, 27.64], [-4.72, 0.77, 25.81], [-4.57, -0.55, 24.03], [-4.72, 0.77, 22.25], [-4.57, -0.55, 20.45], [-4.61, 0.77, 18.67], [-5.48, -2.66, 27.64], [-5.63, -1.33, 25.81], [-5.48, -2.65, 24.03], [-5.63, -1.33, 22.25], [-5.5, -2.66, 20.47], [-5.69, -1.41, 18.67], [-4.11, 5.51, 27.64], [-4.26, 6.83, 25.81], [-4.11, 5.52, 24.03], [-4.27, 6.85, 22.27], [-4.15, 5.52, 20.58], [-4.26, 6.71, 18.78], [-5.03, 3.41, 27.64], [-5.18, 4.73, 25.81], [-5.02, 3.41, 24.03], [-5.2, 4.71, 22.27], [-5.02, 3.39, 20.49], [-5.05, 4.67, 18.75], [-5.94, 1.3, 27.64], [-6.09, 2.62, 25.81], [-5.93, 1.3, 24.03], [-6.1, 2.61, 22.24], [-5.92, 1.3, 20.45], [-5.89, 2.55, 18.54]], "relaxed_positions_A": [[-5.78, 3.34, 6.92], [-1.43, 0.83, 7.15], [-2.89, 3.36, 7.15], [-4.35, 0.83, 7.15], [-5.78, 0.0, 9.46], [-4.36, 2.52, 9.45], [-2.89, -0.02, 9.45], [-7.21, 2.52, 9.45], [-2.89, 1.67, 11.8], [-7.23, 4.17, 11.8], [-5.78, 1.67, 11.8], [-4.34, 4.17, 11.8], [-5.77, 3.34, 14.2], [-1.48, 0.85, 14.11], [-2.89, 3.32, 14.2], [-4.3, 0.85, 14.13], [-5.78, -0.01, 16.28], [-4.32, 2.43, 16.68], [-2.89, 0.02, 16.67], [-7.24, 2.49, 16.67], [-0.0, 3.34, 6.92], [-4.33, 5.84, 7.15], [-5.78, -1.65, 7.15], [-7.24, -4.17, 7.15], [-8.67, -5.0, 9.46], [-7.25, -2.49, 9.45], [-5.78, 4.99, 9.45], [-1.43, 2.52, 9.45], [-5.78, -3.34, 11.8], [-1.45, 4.17, 11.8], [0.0, 1.67, 11.8], [-7.23, -0.83, 11.8], [-0.01, 3.34, 14.2], [-4.34, 5.84, 14.2], [-5.78, -1.71, 14.13], [-7.19, -4.15, 14.12], [-8.67, 5.0, 16.24], [-7.2, -2.52, 16.67], [-5.83, 5.08, 16.68], [-1.48, 2.41, 16.69], [-2.89, -1.67, 6.92], [-7.22, 0.83, 7.15], [-0.0, 8.36, 7.15], [-1.46, 5.84, 7.15], [-2.89, 5.01, 9.46], [-1.46, 7.52, 9.45], [-0.0, 4.99, 9.45], [-4.32, -2.49, 9.45], [0.0, 6.68, 11.8], [-4.34, -0.83, 11.8], [-2.89, 6.68, 11.8], [-1.45, 9.18, 11.8], [-2.88, 8.33, 14.2], [-7.25, 0.85, 14.13], [-8.66, 3.29, 14.12], [-1.43, 5.84, 14.2], [-2.88, 5.0, 16.46], [-1.35, 7.52, 16.69], [-8.61, 0.04, 16.67], [-4.4, -2.48, 16.67], [-6.39, 5.25, 27.67], [-6.54, -3.44, 25.84], [-6.39, 5.25, 24.06], [-6.56, -3.45, 22.26], [-6.4, 5.24, 20.47], [-6.52, -3.55, 18.61], [-6.85, -0.81, 27.67], [-7.0, 0.51, 25.84], [-6.85, -0.81, 24.06], [-7.0, 0.51, 22.26], [-6.85, -0.8, 20.44], [-7.07, 0.6, 18.67], [-7.76, -2.92, 27.67], [-7.91, -1.6, 25.84], [-7.76, -2.91, 24.06], [-7.9, -1.61, 22.25], [-7.75, -2.89, 20.43], [-7.96, -1.43, 18.52], [-0.0, 10.0, 27.67], [-0.15, 1.3, 25.84], [0.0, 10.0, 24.06], [-0.14, 1.29, 22.24], [0.0, 10.0, 20.32], [-0.14, 1.46, 18.59], [-7.3, 3.14, 27.67], [-7.46, 4.47, 25.84], [-7.3, 3.15, 24.06], [-7.48, 4.46, 22.24], [-7.28, 3.13, 20.43], [-7.33, 4.38, 18.58], [-8.22, 1.04, 27.67], [-8.37, 2.36, 25.84], [-8.21, 1.04, 24.06], [-8.38, 2.36, 22.26], [-8.21, 1.07, 20.48], [-8.47, 2.39, 18.61], [-0.46, 3.94, 27.67], [-0.61, 5.26, 25.84], [-0.46, 3.94, 24.06], [-0.6, 5.26, 22.28], [-0.42, 3.96, 20.49], [-0.71, 5.32, 18.77], [-1.37, 1.83, 27.67], [-1.52, 3.15, 25.84], [-1.37, 1.83, 24.06], [-1.5, 3.14, 22.28], [-1.34, 1.84, 20.47], [-1.53, 3.28, 18.76], [-2.28, -0.28, 27.67], [-2.44, 1.04, 25.84], [-2.28, -0.28, 24.06], [-2.43, 1.04, 22.26], [-2.3, -0.29, 20.43], [-2.34, 1.11, 18.62], [-3.2, 7.62, 27.67], [-3.35, -1.07, 25.84], [-3.19, 7.63, 24.06], [-3.35, -1.06, 22.25], [-3.22, 7.63, 20.49], [-3.46, -1.19, 18.52], [-0.91, 7.89, 27.67], [-1.07, 9.21, 25.84], [-0.91, 7.89, 24.06], [-1.07, 9.23, 22.24], [-0.92, 7.91, 20.47], [-1.19, 9.15, 18.59], [-1.83, 5.78, 27.67], [-1.98, 7.1, 25.84], [-1.82, 5.78, 24.06], [-1.98, 7.13, 22.28], [-1.8, 5.83, 20.58], [-2.08, 7.03, 18.75], [-2.74, 3.67, 27.67], [-2.89, 4.99, 25.84], [-2.74, 3.67, 24.06], [-2.9, 5.0, 22.3], [-2.7, 3.64, 20.58], [-2.89, 5.0, 19.07], [-3.65, 1.56, 27.67], [-3.8, 2.88, 25.84], [-3.65, 1.56, 24.06], [-3.81, 2.87, 22.28], [-3.63, 1.56, 20.48], [-3.68, 2.95, 18.77], [-4.57, -0.54, 27.67], [-4.72, 0.78, 25.84], [-4.56, -0.54, 24.06], [-4.72, 0.77, 22.25], [-4.56, -0.55, 20.44], [-4.58, 0.79, 18.66], [-5.48, -2.65, 27.67], [-5.63, -1.33, 25.84], [-5.48, -2.65, 24.06], [-5.64, -1.33, 22.25], [-5.5, -2.67, 20.48], [-5.67, -1.45, 18.66], [-4.11, 5.52, 27.67], [-4.26, 6.84, 25.84], [-4.11, 5.52, 24.06], [-4.28, 6.85, 22.28], [-4.15, 5.52, 20.58], [-4.26, 6.71, 18.77], [-5.02, 3.41, 27.67], [-5.17, 4.73, 25.84], [-5.02, 3.41, 24.06], [-5.2, 4.72, 22.28], [-5.01, 3.39, 20.49], [-5.05, 4.68, 18.75], [-5.94, 1.3, 27.67], [-6.09, 2.62, 25.84], [-5.93, 1.3, 24.06], [-6.1, 2.61, 22.25], [-5.92, 1.31, 20.44], [-5.91, 2.58, 18.52]], "largest_force_eV_per_A": 0.025}, "run_times": ["structure search with the learned potential PET-MAD and D3 (174 atoms): 250 s on 16 vCPUs (AMD EPYC).", "r²SCAN+rVV10 relaxation of a slab in our DFT code, 3 runs (60 to 174 atoms): 40 to 394 s each on 16 vCPUs (AMD EPYC, Intel Xeon).", "r²SCAN+rVV10 single point of a slab in our DFT code, 3 runs (60 to 174 atoms): 29 to 282 s each on 16 vCPUs (AMD EPYC, Intel Xeon)."]}